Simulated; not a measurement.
{"formula": "CuCoSnS4", "space_group": "Imma", "property": "infrared spectrum", "method": {"name": "r²SCAN, from the harmonic vibrations at Γ and the Born charges", "program": "dft", "known_error": "In our tests of r²SCAN on 200 measured infrared and Raman lines of 41 crystals, half of the frequencies were within 1.6% and nine in ten within 7%, soft ones worst, but no intensity was compared with a measurement."}, "notes": ["By symmetry, the optical modes are 5Ag + 2B1g + 4B2g + 4B3g, seen in Raman spectra alone; 8B1u + 6B2u + 6B3u, seen in infrared spectra alone; and 4Au, seen in neither.", "Only a few kinds of bond are examined in naming a mode's motion, so it may also stretch others.", "The lines are at their harmonic, transverse frequencies. Stability away from Γ wasn't calculated. Intensities are areas, averaged over directions and for a mole of the formula as it's written. A relative one has the largest as 100, and is null where symmetry forbids the line. Brackets give the direction of the field that is absorbed. Only the main shares of the kinetic energy are given.", "The values leave out spin–orbit coupling.", "The remaining notes are on the crystal's structure and ground state.", "r²SCAN puts Cu's and Ag's filled d levels too high, so such a compound's gap is typically 0.6 to 1.1 eV too narrow, and can close."], "caution": "Some of these results are doubtful; see the notes after them.", "values": {"infrared_active_lines": 20, "strongest_line_cm-1": 353, "its_intensity_km_per_mol": 128, "total_intensity_km_per_mol": 940, "highest_polar_longitudinal_frequency_cm-1": 401, "lines": [{"frequency_cm-1": 80, "symmetry": "Au", "relative_intensity": null, "raman_active": false, "kinetic_energy": "Sn 82%, S 15%"}, {"frequency_cm-1": 90, "symmetry": "B2u (∥ b)", "relative_intensity": 11, "raman_active": false, "kinetic_energy": "Sn 72%, S 17%"}, {"frequency_cm-1": 91, "symmetry": "B2u (∥ b)", "relative_intensity": 14, "raman_active": false, "kinetic_energy": "Cu 59%, Sn 32%"}, {"frequency_cm-1": 98, "symmetry": "B3g", "relative_intensity": null, "raman_active": true, "kinetic_energy": "Cu 93%"}, {"frequency_cm-1": 111, "symmetry": "Ag", "relative_intensity": null, "raman_active": true, "kinetic_energy": "Cu 92%"}, {"frequency_cm-1": 111, "symmetry": "B1u (∥ c)", "relative_intensity": 0, "raman_active": false, "kinetic_energy": "Cu 59%, Sn 25%"}, {"frequency_cm-1": 117, "symmetry": "B2g", "relative_intensity": null, "raman_active": true, "kinetic_energy": "Cu 92%"}, {"frequency_cm-1": 123, "symmetry": "B3u (∥ a)", "relative_intensity": 13, "raman_active": false, "kinetic_energy": "S 29%, Cu 25%, Sn 24%"}, {"frequency_cm-1": 131, "symmetry": "B3u (∥ a)", "relative_intensity": 11, "raman_active": false, "kinetic_energy": "Cu 43%, Co 31%, S 21%"}, {"frequency_cm-1": 152, "symmetry": "B1u (∥ c)", "relative_intensity": 40, "raman_active": false, "kinetic_energy": "Sn 69%"}, {"frequency_cm-1": 183, "symmetry": "B2u (∥ b)", "relative_intensity": 89, "raman_active": false, "kinetic_energy": "Sn 34%, Cu 23%, Co 23%"}, {"frequency_cm-1": 199, "symmetry": "Au", "relative_intensity": null, "raman_active": false, "kinetic_energy": "Co 58%, S 33%"}, {"frequency_cm-1": 203, "symmetry": "B1u (∥ c)", "relative_intensity": 76, "raman_active": false, "kinetic_energy": "Sn 39%, Co 28%, Cu 17%"}, {"frequency_cm-1": 209, "symmetry": "B3u (∥ a)", "relative_intensity": 22, "raman_active": false, "kinetic_energy": "S 41%, Co 24%, Sn 22%"}, {"frequency_cm-1": 234, "symmetry": "B1g", "relative_intensity": null, "raman_active": true, "kinetic_energy": "S 100%", "motion": "stretches Co–S"}, {"frequency_cm-1": 241, "symmetry": "B1g", "relative_intensity": null, "raman_active": true, "kinetic_energy": "S 100%"}, {"frequency_cm-1": 244, "symmetry": "B2g", "relative_intensity": null, "raman_active": true, "kinetic_energy": "S 96%", "motion": "stretches Co–S"}, {"frequency_cm-1": 246, "symmetry": "B3g", "relative_intensity": null, "raman_active": true, "kinetic_energy": "S 94%", "motion": "stretches Cu–S and Co–S"}, {"frequency_cm-1": 261, "symmetry": "Ag", "relative_intensity": null, "raman_active": true, "kinetic_energy": "S 96%", "motion": "stretches Co–S and Cu–S"}, {"frequency_cm-1": 265, "symmetry": "B1u (∥ c)", "relative_intensity": 71, "raman_active": false, "kinetic_energy": "Co 63%, Sn 19%, S 18%"}, {"frequency_cm-1": 271, "symmetry": "B3g", "relative_intensity": null, "raman_active": true, "kinetic_energy": "S 99%"}, {"frequency_cm-1": 278, "symmetry": "B2u (∥ b)", "relative_intensity": 94, "raman_active": false, "kinetic_energy": "S 84%, Sn 15%"}, {"frequency_cm-1": 278, "symmetry": "Au", "relative_intensity": null, "raman_active": false, "kinetic_energy": "S 65%, Co 34%", "motion": "stretches Co–S"}, {"frequency_cm-1": 290, "symmetry": "B1u (∥ c)", "relative_intensity": 5, "raman_active": false, "kinetic_energy": "S 86%", "motion": "stretches Co–S"}, {"frequency_cm-1": 298, "symmetry": "B2g", "relative_intensity": null, "raman_active": true, "kinetic_energy": "S 98%"}, {"frequency_cm-1": 301, "symmetry": "B3u (∥ a)", "relative_intensity": 18, "raman_active": false, "kinetic_energy": "S 60%, Co 38%", "motion": "stretches Co–S"}, {"frequency_cm-1": 302, "symmetry": "Ag", "relative_intensity": null, "raman_active": true, "kinetic_energy": "S 97%"}, {"frequency_cm-1": 313, "symmetry": "B2u (∥ b)", "relative_intensity": 61, "raman_active": false, "kinetic_energy": "S 50%, Co 48%", "motion": "stretches Co–S"}, {"frequency_cm-1": 315, "symmetry": "B1u (∥ c)", "relative_intensity": 19, "raman_active": false, "kinetic_energy": "S 61%, Co 37%", "motion": "stretches Co–S"}, {"frequency_cm-1": 316, "symmetry": "B3u (∥ a)", "relative_intensity": 33, "raman_active": false, "kinetic_energy": "Co 60%, S 40%", "motion": "stretches Co–S"}, {"frequency_cm-1": 328, "symmetry": "B2g", "relative_intensity": null, "raman_active": true, "kinetic_energy": "S 98%", "motion": "stretches Cu–S and Co–S"}, {"frequency_cm-1": 329, "symmetry": "Ag", "relative_intensity": null, "raman_active": true, "kinetic_energy": "S 100%"}, {"frequency_cm-1": 330, "symmetry": "Au", "relative_intensity": null, "raman_active": false, "kinetic_energy": "S 87%"}, {"frequency_cm-1": 349, "symmetry": "B3g", "relative_intensity": null, "raman_active": true, "kinetic_energy": "S 100%"}, {"frequency_cm-1": 352, "symmetry": "B2u (∥ b)", "relative_intensity": 36, "raman_active": false, "kinetic_energy": "S 84%"}, {"frequency_cm-1": 353, "symmetry": "B3u (∥ a)", "relative_intensity": 100, "raman_active": false, "kinetic_energy": "S 74%", "motion": "stretches Cu–S"}, {"frequency_cm-1": 366, "symmetry": "B1u (∥ c)", "relative_intensity": 16, "raman_active": false, "kinetic_energy": "S 71%, Co 20%"}, {"frequency_cm-1": 389, "symmetry": "Ag", "relative_intensity": null, "raman_active": true, "kinetic_energy": "S 100%", "motion": "stretches Cu–S"}, {"frequency_cm-1": 401, "symmetry": "B1u (∥ c)", "relative_intensity": 6, "raman_active": false, "kinetic_energy": "S 89%"}]}, "structure": {"cell": {"a": 7.002, "b": 7.135, "c": 9.988}, "sites": [["Cu", "4e", 0, 0.25, 0.6321], ["Co", "4c", 0.25, 0.25, 0.25], ["Sn", "4a", 0, 0, 0], ["S", "8h", 0, 0.0318, 0.2519], ["S", "8i", 0.2454, 0.25, 0.4804]], "relaxed_in": "r²SCAN", "starting_structure": "a calculated one from the Alexandria database"}, "ground_state": {"method": "r²SCAN", "program": "dft", "energy_above_hull_meV_per_atom": 3, "magnetic_order": "none"}, "notes_on_the_results": {"notes": ["The second strongest line, at 278 cm⁻¹, is 94% as strong as the strongest, so a small error could make them change places.", "The Born charges, as means over directions and each element's atoms, are 0.39 for Cu, 0.11 for Co, 3.79 for Sn and −1.07 for S. A line's dipole needn't follow from the mean Born charges, since their principal values run from −0.41 to 1.05 for Co, from 2.25 to 5.89 for Sn and from −1.53 to −0.20 for S."]}, "run_times": {"this_property": ["r²SCAN DFPT Γ-point phonons, permittivity and Born charges with their ground state (14 atoms, 5×5×5 k-mesh, further k-points of its own for the field's response): 81 s on 16 vCPUs (AMD EPYC)."]}}